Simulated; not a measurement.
{"formula": "Ti6Mn5Fe", "space_group": "Immm", "property": "plasma frequency and Fermi velocity", "method": {"name": "r²SCAN", "program": "The DFT code and BoltzTraP2 26.3.1", "known_error": "In our tests on 28 metals, its plasma frequencies missed the measured ones by 13% in the median and were mostly too high, most of all in the magnets Fe and FeSn, at 1.7 and 2.6 times the measured."}, "notes": ["BoltzTraP2 interpolated the bands from 1455 irreducible k-points. The sums over the Fermi surface are at 300 K, without spin–orbit coupling. The plasma frequency is Drude's, unscreened. All electrons are taken to have one mean free path λ, which isn't calculated. Correlations that make electrons heavier are left out.", "These are the figures of the magnetic order that is given, and can change much with that order.", "The remaining notes are on the crystal's structure and ground state.", "r²SCAN puts the magnetic metals Cr, Fe and Co too low in energy beside many of their compounds, so one that has been made can seem unstable, most of all where that element is among its competing phases.", "r²SCAN can give a metal moments that are too large, or that the real one lacks, and can choose the wrong order."], "values": {"plasma_frequency_eV": 4.45, "rms_fermi_velocity_1e5_m_per_s": 3.51, "resistivity_times_mean_free_path_1e-16_ohm_m2": 9.56, "lowest_plasma_frequency_eV": 4.27, "highest_plasma_frequency_eV": 4.63, "resistivity_times_mean_free_path_along_best_axis_1e-16_ohm_m2": 8.36, "resistivity_times_mean_free_path_along_worst_axis_1e-16_ohm_m2": 10.6, "spin_polarisation_of_current_percent": -28}, "structure": {"cell": {"a": 4.254, "b": 6.063, "c": 12.798}, "sites": [["Ti", "4g", 0, 0.257, 0], ["Ti", "8l", 0, 0.2465, 0.3338], ["Mn", "2b", 0, 0.5, 0.5], ["Mn", "4i", 0, 0, 0.1644], ["Mn", "4j", 0.5, 0, 0.3305], ["Fe", "2c", 0.5, 0.5, 0]], "relaxed_in": "r²SCAN", "starting_structure": "a calculated one from the Alexandria database"}, "ground_state": {"method": "r²SCAN", "program": "dft", "energy_above_hull_meV_per_atom": 6, "magnetic_order": "ferrimagnetic"}, "notes_on_the_results": {"notes": ["The plasma frequency is 4.63 eV along b, 4.45 along c and 4.27 along a, with a root mean square of 4.45.", "The resistivity times λ is 8.36 × 10⁻¹⁶ Ω m² along b, 10.0 along c and 10.6 along a, with a harmonic mean of 9.56.", "The mean plasma frequency is 2.68 eV for the majority spin and 3.56 eV for the minority spin, which add in squares. In these sums the two spins have 0.14 and 0.71 states per eV and atom, with root-mean-square velocities of 5.20 and 3.07 × 10⁵ m/s. With one relaxation time, the current's spin polarisation is 28%, in favour of the minority spin."]}, "run_times": {"this_property": ["r²SCAN single point with band energies, 10 runs (12 atoms, 540 k-points, spin-polarised): from 31 s (bands at 93 k-points) to 48 s (bands at 320 k-points) on 16 vCPUs (AMD EPYC), summing to 6.7 min.", "BoltzTraP2, band interpolation and Boltzmann transport, 4 runs (12 atoms, 22 bands): from 9 s (93 irreducible k-points) to 21 s (1,455 irreducible k-points) on 4 vCPUs (AMD EPYC), summing to 51 s.", "Together these used 1.8 vCPU-hours."]}}